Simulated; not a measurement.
{"formula": "C16H24Mn3N22O10", "space_group": "P-1", "property": "Bader charges", "method": {"name": "r²SCAN+rVV10, with Bader's analysis of the density", "program": "our DFT code", "known_error": "In our tests on over 100 crystals, our DFT code's and VASP's mean charges of an element differed by 0.01 e in the median, and by about 0.3 e at most, in perchlorates, where our DFT code's match a calculation with all the electrons."}, "notes": ["Sites are numbered by element in the order of the structure's list, and are given only where an element's atoms differ by 0.05 e or more.", "A Bader charge is not an oxidation state: in a salt it's usually smaller, and in an alloy it also counts how the atoms share the space.", "Our own script averages the atoms' charges, and gives any maximum of the density on a bond between two like atoms of a non-metal or metalloid to those atoms.", "The remaining notes are on the crystal's structure and ground state.", "r²SCAN makes azides too stable beside N₂. So an azide can seem stable though the real one would release energy by giving off N₂.", "Without a U, the gap in r²SCAN+rVV10 of a compound with moments on an open d shell can be several times too narrow.", "r²SCAN+rVV10 can choose the wrong magnetic order, or give one to a crystal that really has none."], "caution": "The crystal's structure or ground state is in some doubt; see the notes after the results.", "structure": {"cell": {"a": 7.336, "b": 10.321, "c": 11.088, "alpha": 62.11, "beta": 79.85, "gamma": 83.97}, "sites": [["Mn", "1a", 0, 0, 0], ["Mn", "2i", 0.2007, 0.3502, 0.7556], ["C", "2i", 0.2071, 0.0384, 0.5957], ["C", "2i", 0.2025, 0.8399, 0.5289], ["C", "2i", 0.2462, 0.9829, 0.4947], ["C", "2i", 0.2548, 0.7878, 0.4332], ["C", "2i", 0.3317, 0.0712, 0.3623], ["C", "2i", 0.3484, 0.8766, 0.3052], ["C", "2i", 0.3588, 0.1264, 0.0198], ["C", "2i", 0.4667, 0.1142, 0.1311], ["O", "2i", 0.0943, 0.3042, 0.1447], ["O", "2i", 0.1695, 0.4943, 0.853], ["O", "2i", 0.2567, 0.0224, 0.0494], ["O", "2i", 0.3896, 0.2374, 0.9054], ["O", "2i", 0.4913, 0.3922, 0.2266], ["N", "1g", 0, 0.5, 0.5], ["N", "1h", 0.5, 0.5, 0.5], ["N", "2i", 0.0373, 0.7643, 0.0876], ["N", "2i", 0.0213, 0.484, 0.6087], ["N", "2i", 0.1194, 0.0467, 0.7835], ["N", "2i", 0.1198, 0.9612, 0.7246], ["N", "2i", 0.1571, 0.6872, 0.0647], ["N", "2i", 0.2032, 0.1702, 0.6947], ["N", "2i", 0.2598, 0.1686, 0.5751], ["N", "2i", 0.2687, 0.6113, 0.0418], ["N", "2i", 0.3802, 0.0168, 0.2714], ["N", "2i", 0.4512, 0.4556, 0.6188], ["H", "2i", 0.0242, 0.2186, 0.1666], ["H", "2i", 0.0695, 0.5688, 0.8465], ["H", "2i", 0.1289, 0.3558, 0.0446], ["H", "2i", 0.1305, 0.7698, 0.6301], ["H", "2i", 0.2258, 0.6771, 0.4585], ["H", "2i", 0.2882, 0.5409, 0.8386], ["H", "2i", 0.365, 0.1848, 0.326], ["H", "2i", 0.4002, 0.8395, 0.2289], ["H", "2i", 0.3963, 0.9313, 0.8877], ["H", "2i", 0.4128, 0.4611, 0.1598], ["H", "2i", 0.472, 0.4232, 0.2984], ["H", "2i", 0.4821, 0.2214, 0.1234]], "relaxed_in": "r²SCAN+rVV10", "starting_structure": "a measured one from the Crystallography Open Database"}, "values": {"mean_charges_e": {"Mn": 1.57, "C": 0.51, "O": -1.27, "N": -0.43, "H": 0.39}, "charges_of_unlike_sites_e": {"C1": 1.02, "C2": -0.01, "C3": 0.04, "C4": 0.05, "C5": 0.47, "C6": 0.47, "C7": 1.78, "C8": 0.28, "O1": -1.24, "O2": -1.3, "O3": -1.3, "O4": -1.28, "O5": -1.22, "N1": -0.21, "N2": -0.21, "N3": -0.48, "N4": -0.3, "N5": -0.23, "N6": -0.71, "N7": -0.21, "N8": -0.23, "N9": -0.66, "N10": -0.1, "N11": -1.34, "N12": -0.3, "H1": 0.61, "H2": 0.64, "H3": 0.62, "H4": 0.12, "H5": 0.12, "H6": 0.64, "H7": 0.22, "H8": 0.19, "H9": 0.11, "H10": 0.62, "H11": 0.6, "H12": 0.14}, "mean_basin_volumes_Å3": {"Mn": 9.9, "C": 8.8, "O": 16.7, "N": 13.5, "H": 3.5}}, "ground_state": {"method": "r²SCAN+rVV10", "program": "our DFT code", "energy_above_hull_meV_per_atom": 265, "magnetic_order": "antiferromagnetic"}, "notes_on_the_results": {"notes": ["The remaining notes are on the crystal's structure and ground state.", "Its volume ends 7% smaller than in the measured structure from which it began."]}, "run_times": {"this_property": ["Our DFT code, r²SCAN+rVV10 single point with Bader charges (150 atoms, 40 k-points, spin-polarised): 9.9 min on 16 vCPUs (AMD EPYC)."]}}